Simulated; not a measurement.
{"formula": "VPd9Cu2", "space_group": "P4/mmm", "property": "plasma frequency and Fermi velocity", "method": {"name": "r²SCAN", "program": "The DFT code and BoltzTraP2 26.3.1", "known_error": "In our tests on 28 metals, its plasma frequencies missed the measured ones by 13% in the median and were mostly too high, most of all in the magnets Fe and FeSn, at 1.7 and 2.6 times the measured."}, "notes": ["BoltzTraP2 interpolated the bands from 7560 irreducible k-points. The sums over the Fermi surface are at 300 K, without spin–orbit coupling. The plasma frequency is Drude's, unscreened. All electrons are taken to have one mean free path λ, which isn't calculated. Correlations that make electrons heavier are left out.", "These are the figures of the magnetic order that is given, and can change much with that order.", "The remaining notes are on the crystal's structure and ground state.", "r²SCAN can give a metal moments that are too large, or that the real one lacks, and can choose the wrong order."], "values": {"plasma_frequency_eV": 3.52, "rms_fermi_velocity_1e5_m_per_s": 2.54, "resistivity_times_mean_free_path_1e-16_ohm_m2": 11.9, "lowest_plasma_frequency_eV": 2.72, "highest_plasma_frequency_eV": 3.86, "resistivity_times_mean_free_path_along_best_axis_1e-16_ohm_m2": 10.0, "resistivity_times_mean_free_path_along_worst_axis_1e-16_ohm_m2": 18.7}, "structure": {"cell": {"a": 3.85, "c": 11.563}, "sites": [["V", "1a", 0, 0, 0], ["Pd", "1c", 0.5, 0.5, 0], ["Pd", "2e", 0, 0.5, 0.5], ["Pd", "2h", 0.5, 0.5, 0.3327], ["Pd", "4i", 0, 0.5, 0.166], ["Cu", "2g", 0, 0, 0.3362]], "relaxed_in": "r²SCAN", "starting_structure": "a calculated one from the Alexandria database"}, "ground_state": {"method": "r²SCAN", "program": "dft", "energy_above_hull_meV_per_atom": 25, "magnetic_order": "antiferromagnetic"}, "notes_on_the_results": {"notes": ["The plasma frequency is 3.86 eV in the ab plane and 2.72 along c, with a root mean square of 3.52. On their own k-mesh, these sums have 1.05 states per eV and atom at the Fermi level.", "The resistivity times λ is 10.0 × 10⁻¹⁶ Ω m² in the ab plane and 18.7 along c, with a harmonic mean of 11.9."]}, "run_times": {"this_property": ["r²SCAN single point with band energies, 82 runs (24 atoms, 294 k-points, spin-polarised): from 47 s to 4.7 min (both of those: bands at 180 k-points) on 16 vCPUs, summing to 2.4 h.", "BoltzTraP2, band interpolation and Boltzmann transport, 6 runs (24 atoms): from 5 s (38 bands, 32 irreducible k-points) to 79 s (40 bands, 2,763 irreducible k-points) on 4 vCPUs (Intel Xeon), summing to 2.3 min.", "BoltzTraP2, band interpolation and Boltzmann transport (24 atoms, 40 bands, 7,560 irreducible k-points): 5.3 min on 32 vCPUs (Intel Xeon).", "Together these used 42 vCPU-hours."]}}